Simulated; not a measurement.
{"formula": "PtGeSe", "space_group": "P2_1/c", "property": "Bader charges", "method": {"name": "r²SCAN, with Bader's analysis of the density", "program": "our DFT code", "known_error": "In our tests on over 100 crystals, our DFT code's and VASP's mean charges of an element differed by 0.01 e in the median, and by about 0.3 e at most, in perchlorates, where our DFT code's match a calculation with all the electrons."}, "notes": ["A Bader charge is not an oxidation state: in a salt it's usually smaller, and in an alloy it also counts how the atoms share the space.", "Our own script averages the atoms' charges, and gives any maximum of the density on a bond between two like atoms of a non-metal or metalloid to those atoms.", "Electrons between the atoms, as in an electride, count as an atom's unless the density has a maximum there.", "The values leave out spin–orbit coupling.", "The remaining notes are on the crystal's structure and ground state.", "The ground state's two gaps alone don't show whether spin–orbit coupling has inverted the bands."], "caution": "The crystal's structure or ground state is in some doubt; see the notes after the results.", "structure": {"cell": {"a": 6.295, "b": 6.053, "c": 6.202, "beta": 102.58}, "sites": [["Pt", "4e", 0.2398, 0.0105, 0.2502], ["Ge", "4e", 0.1373, 0.1221, 0.8595], ["Se", "4e", 0.3453, 0.6224, 0.1589]], "relaxed_in": "r²SCAN", "starting_structure": "a calculated one from the Alexandria database"}, "values": {"mean_charges_e": {"Pt": -0.45, "Ge": 0.8, "Se": -0.36}, "mean_basin_volumes_Å3": {"Pt": 20.8, "Ge": 15.1, "Se": 21.8}}, "ground_state": {"method": "r²SCAN", "program": "our DFT code", "energy_above_hull_meV_per_atom": 22, "magnetic_order": "none"}, "notes_on_the_results": {"notes": ["The remaining notes are on the crystal's structure and ground state.", "The crystal lies 22 meV per atom above another structure of this formula, a measured one (COD 2106920) in space group Pca2_1.", "The ground state's bands, in r²SCAN, touch or overlap only slightly, and that functional can close a real gap."]}, "run_times": {"this_property": ["Our DFT code, r²SCAN single point with Bader charges (12 atoms, 160 k-points): 37 s on 4 vCPUs (AMD EPYC)."]}}